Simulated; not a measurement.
{"formula": "Ba3Nb2O5S2", "space_group": "I4/mmm", "property": "optical response and colour of a metal", "method": {"name": "r²SCAN", "program": "dft", "known_error": "In our tests on 21 metals, its reflectance near 633 nm missed the measured one by 4 percentage points in the median, but by 19 to 28 in copper, TiN and AuAl₂, and in an earlier test by 38 in VN."}, "notes": ["The spectrum is that of independent particles, without local fields or spin–orbit coupling. The free electrons' damping isn't calculated, but taken as 0.1 eV. The transitions between bands are smeared by 0.1 eV, and their lifetimes, which would smooth peaks and dips, are left out.", "A reflectance is a flat surface's at normal incidence, and the colour is that of its mirror reflection in daylight. They and ε are means over polarisations. The film is free-standing and has that mean ε, and the sunlight is AM1.5G. The sphere is far smaller than the wavelength, and a value for a range is a mean over photon energy. The dip is the lowest clear local minimum from 390 to 750 nm, and its place is only rough.", "Correlation, which makes the electrons of a narrow d band heavier, is left out, so the real plasma energies are probably lower.", "The lowest plasmon is taken as the first energy at which ε₁ rises through zero with an ε₂ under 2, or under 5 if that zero is sharp. The strongest peak of energy loss can lie far higher."], "caution": "Some of these results are doubtful; see the notes after them.", "structure": {"cell": {"a": 4.196, "c": 23.894}, "sites": [["Ba", "2a", 0, 0, 0], ["Ba", "4e", 0, 0, 0.1721], ["Nb", "4e", 0, 0, 0.4162], ["O", "2b", 0, 0, 0.5], ["O", "8g", 0, 0.5, 0.0837], ["S", "4e", 0, 0, 0.3081]], "relaxed_in": "r²SCAN", "starting_structure": "a calculated one from the Alexandria database"}, "values": {"unscreened_plasma_energy_of_free_electrons_eV": 2.99, "least_unscreened_plasma_energy_over_polarisations_eV": 0.39, "polarisation_of_plasmon_and_onset": "across c", "lowest_plasmon_eV": 1.57, "interband_onset_eV": null, "width_of_clear_window_above_plasmon_eV": 1.32, "reflectance_percent": {"450 nm": 14, "550 nm": 9, "633 nm": 3, "650 nm": 3}, "permittivity_at_633_nm": {"ε1": 2.0, "ε2": 0.29}, "dip_in_reflectance": {"wavelength_nm": 650, "reflectance_percent": 3}, "interband_ε2": {"0.5 eV": 0.61, "0.75 eV": 3.2, "1 eV": 17, "1.25 eV": 6.7, "1.5 eV": 0.24, "2 eV": 0.21, "3 eV": 1.4, "5 eV": 3.2}, "colour_CIELAB": {"L*": 34, "a*": -5, "b*": -16, "C*": 17}, "sunlight_absorbed_by_an_opaque_piece_percent": 58, "daylight_through_a_10_nm_film_percent": 93, "width_of_hyperbolic_range_eV": 0.61, "absorption_of_a_small_sphere_in_water_um2_per_um3": {"400 to 700 nm": 3.4, "700 to 1350 nm": 29}, "mean_interband_ε2_from_800_to_2500_nm": 6.5}, "ground_state": {"method": "r²SCAN", "program": "dft", "energy_above_hull_meV_per_atom": 71, "magnetic_order": "none"}, "notes_on_the_results": {"notes": ["The free electrons' plasma energy is 2.99 eV (3.6 across c and 0.4 along c). The plasmon is given for light polarised across c, where the crystal conducts best. With the transitions between bands, the lowest plasmon lies at 1.57 eV, where that polarisation's ε₁ rises through zero and ε₂, with the free electrons' part, is 0.39. By axis, the lowest plasmons are: 1.57 eV across c and 1.84 eV along c.", "Up to 8 eV, the mean ε₂ of the transitions between bands has local peaks of 18 at 1.0 eV and 6.4 at 5.6 eV. For light polarised across c, the ε₂ of the transitions between bands is already over 1 at 0.3 eV, the lowest energy that is looked at, so no onset is given. But it falls under 1 higher up. Counting only energies below 5 eV, it stays there longest from 0.38 eV, and that stretch ends at 2.89 eV. It stays under 1 from the plasmon up to 2.89 eV, which is a clear window of 1.32 eV.", "At 633 nm, depending on the polarisation, it reflects 5% across c and 0% along c, a contrast of 5 points.", "Between 0.5 and 5 eV, a small sphere of it in water absorbs with its most prominent peak at 1.63 eV, where its cross-section for each volume is 542 μm² per μm³ and ε is −3.6 + 0.09i for the polarisation that absorbs most. The sphere's plasmon needs ε₁ near −3.5 and a small ε₂.", "From 0.3 eV, the lowest energy that is looked at, to 0.91 eV the crystal is hyperbolic: ε₁ is negative for one polarisation and positive for another, and in both larger in size than ε₂. The loss matters least at 0.71 eV, where ε is −21 + 3.9i across c and 33 + 6.0i along c. Its upper end is set by the positive ε₁, and just beyond it ε is 37 + 38i along c. The next widest such range is from 1.62 to 1.84 eV.", "Along the direction that has next to no free electrons, ε₁ is negative near 1.4 eV, just above a strong transition between bands. Local fields would move that resonance up, and its lifetime, which the smearing here gives no far tail, would weaken it. So a contrast, a colour or a hyperbolic range that rests on it is unreliable."]}, "run_times": {"this_property": ["r²SCAN single point with independent-particle optics (12 atoms, 288 k-points, 140 bands, k·p interpolation between the k-points): 50 s on 4 vCPUs (AMD EPYC)."]}}